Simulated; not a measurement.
{"material": "amorphous As₁₀Se₉₀", "family": "selector and phase-change alloys", "design": {"base": "Se", "second": "As", "second_percent": 10, "third": null, "third_percent": 0, "fourth": null, "fourth_percent": 0}, "nominal_atomic_percent": {"As": 10.0, "Se": 90.0}, "method": "One cell of this glass, which learned potentials quenched from the melt and DFT then relaxed. One cell's values scatter about the glass's. The melts were cooled under a load, which was chosen to bring six trial glasses near their measured densities. So fast a quench leaves more disorder than a real glass has, and the composition may really crystallise or unmix. VASP then calculated the cells in r²SCAN+rVV10 at one k-point, without spin. A cell counts as relaxed if no force is over 0.15 eV/Å. A learned potential proposes how the ions follow a strain or a field, and directions in which it slides are pinned. That can leave one cell's modulus a fifth too high. The moduli are Voigt's averages, an upper bound. Neighbours are counted within 0.4 Å of the sum of their covalent radii but not across four-membered rings, and their means are over the atoms. The mean bond length averages each kind of bond's median. The formation energy is from the elements' crystals and molecules, whose runs had their own cutoff and k-meshes, with no correction. The electrons' responses are plain r²SCAN's. The spectrum is of independent electrons on a finer mesh, with the empty bands raised by HSE06's shift. Tauc's line is fitted where α is 100,000 to 400,000 per cm. The index is at 1550 nm, from that spectrum alone. The index leaves out the defects' absorption, below the Tauc gap or under 0.25 eV in r²SCAN. A nearly gapless cell's index can be a fifth from the others'.", "check_against_measurements": {"summary": "Against measurements on chalcogenide films and glasses, this method's mean error, and its root-mean-square error in a change, were: density 3% low and 4% (32 cases, and 1 with no value); Young's modulus 14% low and 20% (32 cases); index 7% high and 11% (18 cases); dielectric constant κ 4% high and 24% (8 cases, and 2 with no value); Tauc gap 22% low and 29% (27 cases). Over amorphous materials of all sorts, they were 1% high and 2% for 50 bond lengths, and 1% high and 13% for 53 coordination numbers. Between like materials the Tauc gap did no better than predicting no change. There were too few cases to judge dielectric constant κ. No formation energy or thermal conductivity was compared.", "properties": {"density": {"bar": "met", "least_change_taken_as_resolved": "10%"}, "Young's modulus": {"bar": "missed, with an error in a change of 20%, against a bar of 13% and 44% for predicting no change", "least_change_taken_as_resolved": "22%"}, "refractive index": {"bar": "missed, with an error in a change of 11%, against a bar of 3.5% and 22% for predicting no change", "least_change_taken_as_resolved": "13%"}, "mean bond length": {"bar": "missed, with an error in a change of 2.7% among films, against a bar of 2% and 22% for predicting no change", "least_change_taken_as_resolved": "4%"}, "mean coordination number": {"bar": "missed, with an error in a change of 13% (15% among films), against a bar of 10% and 69% for predicting no change", "least_change_taken_as_resolved": "17%"}}, "failed": {"Tauc gap, between like materials": "an error in a change of 29%, against a bar of 9% and 24% for predicting no change"}}, "atoms_in_the_cell": {"As": 10, "Se": 90}, "density_g_per_cm3": 4.173, "youngs_modulus_gpa": 11.264, "mean_coordination": 2.12, "mean_bond_length_angstrom": 2.377, "formation_energy_ev_per_atom": 0.064, "bulk_modulus_gpa": 9.494, "shear_modulus_gpa": 4.325, "failures": [], "structure_from_the_learned_potential": {"cubic_cell_side_angstrom": 14.517, "positions_angstrom": {"As": [[1.346, 4.252, 12.245], [12.77, 3.858, 9.947], [9.104, 4.378, 10.616], [13.365, 13.802, 1.722], [4.692, 6.614, 1.707], [6.735, 13.527, 0.359], [14.069, 5.406, 0.885], [4.348, 8.338, 8.365], [9.485, 0.918, 13.504], [5.004, 12.349, 7.856]], "Se": [[7.855, 9.743, 5.474], [13.722, 9.941, 6.931], [5.399, 5.014, 10.04], [8.639, 4.671, 12.96], [13.254, 13.47, 12.871], [10.57, 13.754, 4.056], [4.512, 0.027, 8.739], [2.245, 0.624, 6.107], [7.087, 0.998, 13.544], [13.68, 12.726, 8.209], [8.973, 10.569, 2.003], [14.231, 9.135, 9.15], [11.999, 9.219, 13.68], [10.1, 1.137, 1.267], [10.604, 4.558, 5.287], [4.894, 13.112, 3.958], [7.634, 4.837, 2.459], [14.286, 0.206, 9.479], [8.552, 8.999, 13.725], [11.41, 11.632, 4.385], [10.968, 3.029, 11.345], [1.596, 13.772, 10.519], [13.895, 0.67, 14.351], [11.164, 2.31, 4.96], [12.904, 3.965, 2.444], [0.612, 6.139, 4.362], [10.004, 13.448, 0.23], [14.305, 0.802, 3.377], [9.805, 9.523, 6.715], [11.834, 10.646, 11.807], [2.57, 2.982, 9.168], [6.366, 11.827, 13.2], [5.578, 11.342, 2.661], [2.67, 11.696, 7.893], [0.672, 12.373, 12.263], [14.252, 9.115, 14.35], [4.084, 1.977, 5.353], [9.522, 13.899, 10.534], [8.006, 0.986, 9.722], [3.103, 10.591, 14.308], [5.76, 11.345, 9.896], [3.984, 8.628, 13.369], [4.591, 3.536, 13.04], [12.094, 9.066, 10.051], [11.498, 13.105, 7.513], [8.436, 4.234, 6.13], [1.38, 13.825, 4.428], [4.431, 0.461, 2.379], [0.621, 3.93, 3.703], [1.12, 9.063, 5.947], [12.515, 5.465, 13.58], [3.964, 4.426, 2.316], [2.974, 2.014, 12.427], [8.125, 13.46, 3.946], [10.255, 6.495, 10.584], [3.749, 7.745, 3.686], [11.834, 2.065, 8.549], [6.476, 9.4, 8.794], [14.219, 6.273, 12.161], [14.317, 2.588, 11.29], [9.854, 12.191, 8.968], [3.948, 6.835, 10.253], [6.234, 1.219, 6.168], [9.599, 5.929, 1.716], [10.987, 6.335, 8.365], [5.88, 0.45, 10.608], [7.627, 1.197, 4.287], [3.564, 6.283, 5.539], [1.053, 3.71, 0.038], [1.061, 3.649, 7.563], [2.914, 6.93, 0.04], [11.311, 10.609, 2.23], [5.243, 3.165, 0.767], [9.277, 7.188, 7.059], [14.445, 10.223, 1.922], [7.312, 7.983, 11.923], [10.733, 4.022, 0.994], [7.237, 5.601, 4.605], [5.453, 6.91, 6.813], [8.531, 11.079, 12.683], [12.943, 2.014, 6.441], [3.569, 10.241, 2.059], [4.601, 3.795, 8.225], [4.325, 13.868, 0.362], [6.703, 6.053, 13.008], [0.808, 12.365, 1.574], [13.767, 6.21, 6.311], [0.663, 5.963, 8.141], [8.298, 8.779, 3.377], [2.549, 10.922, 5.657]]}}, "structure_relaxed_by_dft": {"cubic_cell_side_angstrom": 14.622, "positions_angstrom": {"As": [[0.664, 5.047, 11.337], [12.482, 3.86, 9.512], [8.753, 4.441, 10.478], [13.699, 0.047, 2.137], [4.994, 6.394, 1.937], [6.917, 13.424, 0.419], [13.954, 5.751, 0.375], [4.836, 8.583, 7.633], [9.652, 0.947, 13.908], [5.226, 12.265, 7.988]], "Se": [[7.957, 9.727, 5.253], [13.841, 9.557, 6.911], [4.707, 6.056, 10.498], [8.524, 4.354, 12.882], [13.445, 14.073, 13.23], [10.511, 13.638, 4.561], [4.714, 14.389, 9.06], [2.61, 0.884, 6.326], [7.242, 0.879, 13.804], [13.725, 12.541, 8.673], [8.953, 10.678, 1.89], [14.133, 8.761, 9.197], [12.133, 9.97, 13.58], [10.059, 0.387, 1.571], [10.913, 4.512, 5.101], [5.019, 13.286, 4.336], [7.972, 3.517, 2.557], [14.246, 0.138, 9.558], [8.379, 8.744, 13.901], [11.504, 11.543, 4.449], [10.756, 3.159, 11.032], [1.591, 14.278, 10.614], [13.498, 1.337, 0.03], [11.707, 2.406, 4.507], [13.378, 4.279, 2.156], [14.181, 6.664, 4.784], [10.117, 13.273, 14.561], [0.664, 1.534, 3.196], [9.979, 9.312, 6.303], [12.399, 11.17, 11.558], [2.885, 3.009, 9.43], [6.404, 11.879, 13.225], [5.486, 11.365, 3.145], [2.821, 11.931, 8.054], [0.993, 13.408, 12.823], [14.308, 9.788, 14.468], [4.59, 2.15, 5.749], [9.711, 13.758, 10.547], [8.259, 0.897, 9.951], [3.124, 10.685, 0.272], [5.969, 11.063, 9.934], [4.639, 9.109, 14.029], [4.082, 2.706, 13.186], [12.054, 9.415, 10.005], [11.742, 12.979, 7.51], [8.911, 3.873, 6.168], [1.698, 14.4, 4.513], [4.922, 0.484, 2.618], [0.714, 5.176, 3.419], [1.335, 9.157, 6.03], [12.174, 5.314, 13.501], [3.841, 4.266, 2.035], [1.901, 2.246, 13.783], [8.082, 13.172, 4.577], [9.635, 6.708, 10.491], [3.7, 7.381, 3.778], [11.774, 1.91, 8.189], [6.854, 9.215, 8.781], [13.547, 6.583, 11.802], [14.157, 2.916, 11.011], [9.871, 12.238, 8.776], [3.401, 7.61, 9.345], [6.553, 1.178, 6.65], [9.334, 5.164, 1.487], [10.886, 6.503, 8.512], [6.192, 0.161, 10.822], [7.907, 0.884, 4.751], [3.947, 5.888, 5.567], [1.28, 4.598, 13.749], [1.664, 3.717, 7.579], [3.653, 7.074, 0.045], [11.286, 10.857, 2.178], [5.25, 2.973, 0.672], [9.403, 7.016, 6.778], [14.4, 10.992, 1.864], [7.006, 7.591, 12.264], [10.988, 3.69, 0.74], [7.341, 4.587, 4.515], [5.886, 6.656, 6.667], [8.413, 10.738, 12.719], [13.147, 1.755, 6.285], [3.372, 10.462, 2.58], [4.935, 4.131, 9.161], [4.525, 13.841, 0.737], [6.526, 5.566, 13.298], [0.845, 13.079, 1.599], [13.513, 5.51, 6.722], [0.675, 5.838, 8.225], [8.232, 8.801, 3.091], [2.378, 11.268, 5.852]]}}, "run_times": ["melt and quench on a learned NEP in LAMMPS, and an anneal on PET-MAD-S 1.6, 6 runs (100 atoms): 1,064 to 1,419 s each on 4 vCPUs (AMD EPYC, Intel Xeon).", "r²SCAN+rVV10 relaxation in VASP, 6 runs (100 atoms): 663 to 2,083 s each on 16 vCPUs (AMD EPYC, Intel Xeon).", "r²SCAN response to a field in VASP, 4 runs (100 atoms): 1,435 to 2,652 s each on 16 vCPUs (AMD EPYC).", "r²SCAN+rVV10 force constants in VASP, 4 runs (100 atoms): 408 to 876 s each on 16 vCPUs (AMD EPYC, Intel Xeon).", "r²SCAN+rVV10 elastic constants in VASP, 6 runs (100 atoms): 804 to 1,569 s each on 16 vCPUs (AMD EPYC, Intel Xeon).", "HSE06 levels in VASP, 4 runs (100 atoms): 183 to 246 s each on 16 vCPUs (AMD EPYC, Intel Xeon).", "r²SCAN optical spectrum in VASP, 4 runs (100 atoms): 616 to 872 s each on 16 vCPUs (AMD EPYC)."]}